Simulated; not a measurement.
{"formula": "PbZrO3", "space_group": "Cm", "property": "second-order optical susceptibility", "method": {"name": "r²SCAN perturbation theory to third order, for the electrons at low frequency with the ions held", "program": "The DFT code, with our own scripts for the figures over directions", "known_error": "In our tests on 17 crystals with gaps over 1.5 eV in r²SCAN, a main entry was typically 15% from the one measured with infrared light and at worst 3 times it, in NaNO₂, and small entries were far rougher."}, "notes": ["The response has local fields but no excitons, and keeps r²SCAN's own gap, which is about 3.6 eV on its k-mesh, though a mesh can miss the band edges.", "d is half of χ⁽²⁾, in Voigt's notation with x, y and z along a, b and c. Symmetry, and Kleinman's at low frequency, gives the entries that aren't listed, and all change sign in the inverted crystal.", "A powder's d is Kurtz and Perry's root mean square over orientations, which ignores phase matching. The largest d is a size, without its sign.", "Where a cation has a lone pair, as Pb, Bi and Sn can, r²SCAN can greatly overstate the polar distortion, as it did in PbTiO₃ and Sn₂P₂S₆.", "The tests that give the known error had no compound of Pb.", "The values leave out spin–orbit coupling.", "The remaining notes are on the crystal's structure and ground state.", "The gap in r²SCAN is typically 20 to 30% too narrow, by our tests.", "With spin–orbit coupling a gap in r²SCAN is usually too narrow, so it needn't be nearer the real one than the gap without."], "caution": "Some of these results are doubtful; see the notes after them.", "values": {"powder_d_pm_per_V": 3.31, "largest_d_with_pump_and_harmonic_polarised_alike_pm_per_V": 5.37, "light_polarised_for_that_d": "at θ = 53° from z and φ = 129° from x", "d_pm_per_V": {"d13": -2.62, "d32": 2.53, "d12": -2.32, "d11": -1.18, "d33": 1.17, "d31": 0.92}, "refractive_indices_for_light_polarised": {"at θ = 54° from z and φ = 180° from x": 2.313, "at θ = 36° from z and φ = 0° from x": 2.358, "along b": 2.372}, "miller_ratio_pm_per_V": 0.036}, "measured": ["Measured on PbZrO3 (Pbam): refractive index 2.18 (at 589 nm, middle principal value).", "Measured on PbZrO3 (Pbam): refractive index 2.2 (at 589 nm, greatest principal value)."], "structure": {"cell": {"a": 8.39, "b": 8.267, "c": 4.203, "beta": 90.6}, "sites": [["Pb", "2a", 0, 0, 0], ["Pb", "2a", 0.4837, 0, 0.9485], ["Zr", "4b", 0.2133, 0.2505, 0.5209], ["O", "2a", 0.1613, 0, 0.5526], ["O", "2a", 0.7129, 0, 0.5795], ["O", "4b", 0.1873, 0.233, 0.0392], ["O", "4b", 0.4516, 0.2193, 0.5635]], "relaxed_in": "r²SCAN", "starting_structure": "a calculated one from the Materials Project"}, "ground_state": {"method": "r²SCAN", "program": "dft", "energy_above_hull_meV_per_atom": 38, "magnetic_order": "none"}, "notes_on_the_results": {"notes": ["Miller's ratio is the powder's d over the cube of the mean linear susceptibility. The run bounds its own numerical error at 0.01 pm/V in an entry of d.", "A polar vibration, at 6 cm⁻¹, is too near zero to tell whether the crystal would distort.", "The remaining notes are on the crystal's structure and ground state.", "The crystal's relaxation began in space group Pm with 20 atoms in the primitive cell, and ended within 0.03 Å of the higher symmetry of space group Cm."]}, "run_times": {"this_property": ["r²SCAN DFPT Raman tensors and χ⁽²⁾ with their ground state (10 atoms, 36 k-points, 175-point k-mesh for the density and further k-points of its own for the field's response): 2.3 min on 16 vCPUs (AMD EPYC)."]}}